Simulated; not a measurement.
{"formula": "La2Ni9Si", "space_group": "Cmmm", "property": "electric field gradients and quadrupole couplings", "method": {"name": "r²SCAN", "program": "our DFT code", "known_error": "In our tests on 74 crystals, none a known magnet or with a U, 83 quadrupole couplings lay typically 10% from the measured ones, but small ones can be far off, and in four salts with nearly degenerate d orbitals Fe's Mössbauer splittings were mostly 1.6 to 3 times too large."}, "notes": ["The gradients are for atoms at rest. Vzz is the tensor's principal value of largest size. A coupling is the size of eQVzz/h, for the isotope's tabulated quadrupole moment Q (Stone, IAEA, INDC(NDS)-0833, 2021). A site's number counts its element's sites in the structure's order.", "The gradient at Ni1, Ni2, Ni3 and Ni4 is less sure than the known error says. In our repeats of gradients over 0.3 × 10²¹ V/m² that passed our other checks, our DFT code's and VASP's sizes differed by over a quarter at 17 of 48 sites of Ni and 12 of 44 of Ir, against 4% of all others.", "The gradients are those of the magnetic state, whose order, uneven filling of the orbitals or slight distortion can give a site a gradient or an asymmetry that the structure's symmetry forbids. Where it makes a site's atoms differ, the largest is given. An NQR line leaves out the hyperfine field of that order, which would split it."], "caution": "Some of these results are doubtful; see the notes after them.", "values": {"sites": {"La": {"Vzz_1e21_V_per_m2": 7.32, "asymmetry": 0.44, "Vzz_axis": "along c", "isotope": "139La", "quadrupole_coupling_size_MHz": 36.4, "highest_NQR_line_MHz": 7.65}, "Ni1": {"Vzz_1e21_V_per_m2": -2.05, "asymmetry": 0.31, "isotope": "61Ni", "quadrupole_coupling_size_MHz": 8.02, "highest_NQR_line_MHz": 4.07}, "Ni2": {"Vzz_1e21_V_per_m2": -3.25, "asymmetry": 0.65, "isotope": "61Ni", "quadrupole_coupling_size_MHz": 12.7, "highest_NQR_line_MHz": 6.79}, "Ni3": {"Vzz_1e21_V_per_m2": 1.47, "asymmetry": 0.43, "isotope": "61Ni", "quadrupole_coupling_size_MHz": 5.75, "highest_NQR_line_MHz": 2.96}, "Ni4": {"Vzz_1e21_V_per_m2": -1.61, "asymmetry": 0.6, "isotope": "61Ni", "quadrupole_coupling_size_MHz": 6.29, "highest_NQR_line_MHz": 3.32}, "Si": {"Vzz_1e21_V_per_m2": 1.66, "asymmetry": 0.2}}}, "structure": {"cell": {"a": 5.088, "b": 8.367, "c": 7.898}, "sites": [["La", "4k", 0, 0, 0.2407], ["Ni", "2b", 0.5, 0, 0], ["Ni", "4e", 0.25, 0.25, 0], ["Ni", "4f", 0.25, 0.25, 0.5], ["Ni", "8n", 0, 0.339, 0.2517], ["Si", "2c", 0.5, 0, 0.5]], "relaxed_in": "r²SCAN", "starting_structure": "a guess, made by putting other elements into another crystal's structure, and relaxing or resizing it with learned potentials"}, "ground_state": {"method": "r²SCAN", "program": "our DFT code", "energy_above_hull_meV_per_atom": 2, "magnetic_order": "ferromagnetic"}, "notes_on_the_results": {"notes": ["At Ni1, Ni2, Ni3, Ni4 and Si, a coarser mesh of k-points may change the gradient by up to a quarter, or by 0.04 × 10²¹ V/m² where it is small.", "The remaining notes are on the crystal's structure and ground state.", "DFT often gives a metal weak moments that the real one lacks, so this one's may not be real."]}, "run_times": {"this_property": ["Our DFT code, r²SCAN single point with electric field gradients, 2 runs (12 atoms, spin-polarised): 46 s (600 k-points) and 71 s (1,080 k-points) on 16 vCPUs (AMD EPYC)."]}}